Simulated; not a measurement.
{"formula": "Rb2LiPS4", "space_group": "Fddd", "property": "effective masses", "method": {"name": "r²SCAN+rVV10 without spin–orbit coupling or phonons, as the bare bands' conductivity masses, averaged over each edge's carriers at 300 K", "program": "The DFT code and BoltzTraP2 26.3.1", "known_error": "In our tests against HSE06 with spin–orbit coupling, r²SCAN's mean masses were 8% off for the electrons of 12 semiconductors and 13% off for the holes of nine, which were mostly too light."}, "notes": ["A carrier's mass is the harmonic mean over directions.", "The distance to the next band is the least at one k-point, among the states within 0.1 eV of the edge.", "Coordinates of k are in the reciprocal axes of the conventional cell.", "The remaining notes are on the crystal's structure and ground state.", "The gap in r²SCAN+rVV10 is typically 20 to 30% too narrow, by our tests."], "caution": "The crystal's structure or ground state is in some doubt; see the notes after the results.", "structure": {"origin_choice": 2, "cell": {"a": 5.706, "b": 12.858, "c": 23.425}, "sites": [["Rb", "16g", 0.125, 0.125, 0.3026], ["Li", "8a", 0.125, 0.125, 0.125], ["P", "8b", 0.125, 0.125, 0.625], ["S", "32h", 0.0826, 0.2823, 0.8248]], "relaxed_in": "r²SCAN+rVV10", "starting_structure": "a calculated one from the Alexandria database"}, "values": {"electron_mass_mₑ": 2.8, "electron_masses_by_direction_mₑ": {"along a": 1.6, "along c": 3.2, "along b": 9.3}, "electron_density_of_states_mass_mₑ": 4.8, "effective_density_of_conduction_states_at_300_K_per_cm3": 2.7e+20, "conduction_bottom_at": "near k = (0.48, 0.06, 0)", "distance_to_the_next_conduction_band_eV": 0.0, "hole_mass_mₑ": 1.9, "hole_masses_by_direction_mₑ": {"along b": 1.4, "along a": 1.5, "along c": 6.2}, "hole_density_of_states_mass_mₑ": 3.0, "effective_density_of_valence_states_at_300_K_per_cm3": 1.3e+20, "valence_top_at": "Γ", "distance_to_the_next_valence_band_eV": 0.0}, "ground_state": {"method": "r²SCAN+rVV10", "program": "dft", "energy_above_hull_meV_per_atom": 47, "magnetic_order": "none"}, "notes_on_the_results": {"notes": ["The remaining notes are on the crystal's structure and ground state.", "The crystal lies 47 meV per atom above another structure of this formula, one from our own calculations in space group C2/c."]}, "run_times": {"this_property": ["r²SCAN+rVV10 single point with band energies, 6 runs (16 atoms, 20 k-points): from 8 s (bands at 37 k-points) to 24 s (bands at 255 k-points) on 16 vCPUs (Intel Xeon), summing to 99 s.", "r²SCAN+rVV10 single point with band energies (16 atoms, 20 k-points, bands at 1 k-point): 9 s on 4 vCPUs (Intel Xeon).", "BoltzTraP2, band interpolation and Boltzmann transport (16 atoms, 7 bands, 512 irreducible k-points): 14 s on 4 vCPUs (AMD EPYC).", "Together these used 28 vCPU-minutes."]}}